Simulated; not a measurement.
{"step": "a step that breaks C10–H284 and forms C10–Si192 and O242–H284, which the search gave in place of Si–H–C → Si–C + H on a nearby anion, in a cell of charge +1", "site": "a vacancy of O", "place": "0.6 Å into the amorphous SiO₂ from interface 2, the C face, (000-1), of 4H-SiC under nitrided SiO₂", "stack": "nitrided SiO₂ on the polar faces of 4H-SiC", "model": "The clean cell has 283 atoms and is 11.1 × 11.1 Å in the plane. It repeats 15 Å of 4H-SiC and 12 Å of amorphous SiO₂, with no vacuum. In the plane the 4H-SiC has r²SCAN's lattice constant (a = 3.078 Å). The film is one small, fully bonded network of about 2.3 g/cm³, which stands in for the glass. It has five N atoms near interface 1, but its band edges and permittivity are taken as the pure oxide's. Interface 1 has six Si–O and five Si–N bonds to the film, with one C adatom on three Si. Interface 2 has three C–Si and three C–O bonds to the film, with eight threefold N atoms in place of C. The cell is one of 48 networks that were annealed by switching bonds under a model of springs, with three H atoms on chosen sorts of site. The learned potential PET-MAD relaxed the lowest, and r²SCAN chose among eight for a low energy, a clean gap, a small field in the channel and a usual density. The cell was aged until 47 anneals and pushes with PET-MAD proposed nothing that r²SCAN put 0.01 eV lower. r²SCAN then relaxed its atoms and its period. A real interface has many local structures, and this is only one.", "method": "Plane-wave PAW DFT in our DFT code, with waves that fade out about a cutoff of 510 eV and end at 561, the one k-point (¼, ¼, ¼) and 0.01 eV of Gaussian smearing. A model of springs sketched routes for this step, with its possible partners and the sides from which they meet. PET-MAD and another learned potential followed those, and proposed 8 routes. The meta-GGA r²SCAN took a single point at each one's top, and relaxed the ends of each, with all atoms free in a fixed lattice. It ran a climbing-image nudged elastic band of five inner images on 2 of them, and the one with about the lowest top is given, with a preference for the named bonds and for low ends. The screened hybrid HSE06 then relaxed that route's ends and band again. The values in the double range-separated hybrid HISS are single points on HSE06's structures. A charge's periodic images are removed by this study's own solution of Komsa and Pasquarello's model for layered dielectrics. A band edge is the bulk's in the same functional, lined up by the potential in its layer. Every functional's start, top and end were solved with a search for lower electronic states. This is one step at one site of one model, and another mechanism can be lower. The energies have no vibrations, tunnelling or temperature.", "known_errors": "Against 10 measured activation energies of H₂'s reaction with dangling bonds and of the H's loss, with zero-point terms, HSE06 was 0.35 eV off on average (16% of their size). That missed our marks, but beat predicting no change between like cases. The others' mean misses were: HISS 0.36 eV (17%), r²SCAN 0.39 eV (18%). At the Si and Ge of a channel, its barriers counted from H₂ in the gas were on average 0.33 eV too low (21%), and its energies to free an H atom 0.48 eV too high (18%). Some of the measured barriers count from H₂ dissolved in the oxide, which could move that first error by 0.1 eV (6%) either way. Those are all in Si, SiGe, SiC or SiO₂, and no other material's, passivant's or step's energy was checked. In 162 cases drawn at random, a wider search from another seed found a top over 0.1 eV lower in r²SCAN for 11, by up to 1.05 eV (65% of its barrier). In 124 cases, VASP's r²SCAN barrier on the same structures differed by 0.01 eV on average (0.9%).", "notes": ["The path was begun for the named step, so a more direct one between these ends can be much lower.", "In HSE06 and r²SCAN the step between the relaxed ends differs from its name, as Si192–H284 is parted at both ends.", "In HSE06 and r²SCAN H284 starts on C10 alone, and not midway in a bond.", "In r²SCAN another route's end, with the products placed otherwise, lies 0.83 eV under this one's, so the barrier from there is that much higher."], "conventions": "The reaction energy is the end's less the start's. Each is this route's own local minimum, with the reactants or the products side by side, and their lowest form can lie well under it. Atoms keep their numbers in the clean stack, but for added ones and the site's own H, which follow those, and z runs across the layers. Each near atom is given in one periodic image, so a bond may cross the cell's edge. An IAO charge is an atom's charge in our DFT code's intrinsic atomic orbitals. This thin cell's gap is wider than the bulk's, so it can hold a carrier on atoms that it would leave in a thick layer.", "bonds_in_HSE06": {"broken": ["C10–H284"], "formed": ["C10–Si192", "O242–H284"]}, "barrier_eV": {"HSE06": 1.3, "HISS": 1.6, "r²SCAN": 1.24}, "reverse_barrier_eV": {"HSE06": 1.92, "HISS": 2.07, "r²SCAN": 1.87}, "reaction_energy_eV": {"HSE06": -0.62, "HISS": -0.46, "r²SCAN": -0.63}, "agreement_of_the_functionals": {"spread_of_the_barrier": "0.36 eV, or 28% of HSE06's barrier", "all_give_the_reaction_energy_one_sign": true}, "paths": {"HSE06": {"distance_along_it_angstrom": [0.0, 0.85, 1.81, 2.71, 3.85, 4.66, 5.71], "uncorrected_energy_eV": [0.0, 0.09, 0.5, 1.33, -0.16, -0.37, -0.62], "lengths_angstrom": {"C10–Si192": [3.29, 3.01, 2.52, 2.03, 1.92, 1.91, 1.91], "C10–H284": [1.11, 1.11, 1.12, 1.46, 2.62, 3.13, 3.51], "Si192–H284": [2.28, 2.06, 1.9, 1.8, 2.3, 2.41, 2.31], "O242–H284": [2.57, 2.44, 2.06, 1.29, 0.98, 0.97, 1.01]}}, "r²SCAN": {"distance_along_it_angstrom": [0.0, 0.95, 1.83, 2.7, 3.7, 4.68, 5.55], "uncorrected_energy_eV": [0.0, 0.1, 0.47, 1.26, -0.08, -0.43, -0.63], "lengths_angstrom": {"C10–Si192": [3.19, 2.89, 2.39, 2.02, 1.93, 1.9, 1.9], "C10–H284": [1.11, 1.12, 1.11, 1.47, 2.52, 3.19, 3.5], "Si192–H284": [2.19, 1.96, 1.91, 1.8, 2.27, 2.41, 2.32], "O242–H284": [2.55, 2.38, 2.07, 1.29, 0.99, 0.98, 1.02]}}}, "hydrogen's_vibrations_in_r²SCAN": {"moving_atoms_with_all_others_held": ["H284"], "harmonic_modes_per_cm": {"start": [748, 805, 2721], "top": ["1397i", 972, 1593], "end": [795, 1225, 2700]}, "zero_point_energy_to_add_eV": {"barrier": {"H": -0.106, "D": -0.075}, "reverse_barrier": {"H": -0.134, "D": -0.094}, "reaction_energy": {"H": 0.028, "D": 0.02}}}, "rates": {"about": "Estimates as (kT/h) exp(−barrier/kT), with any zero-point term above, and with no entropy or tunnelling. They are for atoms that already lie as at that end, so the supply of a reactant isn't in them. A barrier under 0.15 eV has none, nor has a path with no top between its ends, or an end that is held or that lies over a dip. The isotope ratio is from the harmonic partition functions of the modes above. An error of 0.1 eV is a factor of 18 at 125 °C, and of 6 at 400 °C.", "forward at 125 °C": {"log10_per_second": {"HSE06": -2.2, "HISS": -6.0, "r²SCAN": -1.4}, "spread_in_decades": 4.6, "rate_over_that_with_D_for_every_moving_H": 2.7}, "forward at 400 °C": {"log10_per_second": {"HSE06": 4.2, "HISS": 2.0, "r²SCAN": 4.7}, "spread_in_decades": 2.7, "rate_over_that_with_D_for_every_moving_H": 2.0}, "reverse at 125 °C": {"log10_per_second": {"HSE06": -9.7, "HISS": -11.6, "r²SCAN": -9.1}, "spread_in_decades": 2.5, "rate_over_that_with_D_for_every_moving_H": 3.3}, "reverse at 400 °C": {"log10_per_second": {"HSE06": -0.2, "HISS": -1.3, "r²SCAN": 0.1}, "spread_in_decades": 1.4, "rate_over_that_with_D_for_every_moving_H": 2.1}}, "electrons_in_HSE06": {"gap of 4H-SiC, eV": 3.13, "start": {"iao_charges": {"H284": 0.13, "C10": -0.94, "Si192": 1.86, "O242": -0.87}, "localised orbitals over the valence edge of 4H-SiC": [{"eV": 3.03, "spin": "both", "filling": 0.0, "largest_shares": {"Si192": 0.3, "H284": 0.18, "O230": 0.09, "O283": 0.08}}]}, "top": {"iao_charges": {"H284": 0.33, "C10": -1.04, "Si192": 1.71, "O242": -0.82}}, "end": {"iao_charges": {"H284": 0.41, "C10": -1.06, "Si192": 1.65, "O242": -0.76}}}, "ends_in_HSE06": {"start": [{"atom": "H284", "bonds_angstrom": {"C10": 1.106}}, {"atom": "C10", "bonds_angstrom": {"H284": 1.106, "Si28": 1.906, "Si26": 1.922, "Si23": 1.938}, "bond_angles_degrees": [103.5, 109.1, 110.4, 110.9, 111.1, 111.6]}, {"atom": "Si192", "bonds_angstrom": {"O230": 1.551, "O283": 1.553, "O242": 1.569}, "bond_angles_degrees": [118.5, 120.4, 120.8]}, {"atom": "O242", "bonds_angstrom": {"Si192": 1.569, "Si219": 1.674}, "bond_angles_degrees": [118.1]}], "end": [{"atom": "H284", "bonds_angstrom": {"O242": 1.009}}, {"atom": "C10", "bonds_angstrom": {"Si192": 1.908, "Si23": 1.956, "Si26": 1.97, "Si28": 1.978}, "bond_angles_degrees": [102.5, 102.8, 106.9, 107.8, 112.5, 123.5]}, {"atom": "Si192", "bonds_angstrom": {"O230": 1.612, "O283": 1.612, "O242": 1.78, "C10": 1.908}, "bond_angles_degrees": [100.4, 103.0, 105.6, 106.2, 119.0, 119.6]}, {"atom": "O242", "bonds_angstrom": {"H284": 1.009, "Si219": 1.724, "Si192": 1.78}, "bond_angles_degrees": [108.7, 121.7, 125.4]}]}, "near_atoms_in_HSE06_angstrom": {"start": {"H284": [0.71, -0.94, 0.16], "O242": [-0.64, 0.1, -1.76], "C10": [0.6, -0.96, 1.26], "Si192": [-0.14, -1.37, -1.92], "Si26": [-0.7, 0.35, 1.82], "N12": [-0.32, 2.04, 1.36], "Si219": [-2.28, 0.36, -1.57], "O275": [-2.61, -0.44, -0.22], "C8": [-2.42, -0.23, 1.21], "Si28": [2.32, -0.43, 1.88], "O230": [1.29, -1.61, -2.48], "O283": [-1.1, -2.56, -1.67], "N15": [2.65, 1.27, 1.37], "Si23": [0.12, -2.73, 1.89], "O249": [-2.68, 1.89, -1.48], "O248": [1.93, 0.88, -2.92], "C41": [-0.74, 0.27, 3.71], "Si206": [2.55, -0.57, -2.84], "O281": [-2.85, -0.33, -2.9], "N7": [-1.53, -3.23, 1.44], "O271": [3.44, -0.55, -1.53], "O245": [0.07, 2.65, -3.09], "N14": [3.52, -1.69, 1.48], "C43": [2.25, -0.46, 3.75], "N9": [1.37, -3.9, 1.43], "Si191": [1.33, 2.02, -3.87], "C38": [0.13, -2.68, 3.76], "Si198": [-2.16, -3.61, -2.42]}, "top, those over 0.1 Å from the start": {"H284": [0.0, 0.0, 0.0], "O242": [-0.44, 0.07, -1.21], "C10": [0.52, -0.97, 0.95], "Si192": [0.23, -1.49, -0.99], "Si219": [-2.09, 0.37, -1.48], "Si28": [2.27, -0.43, 1.75], "O230": [1.49, -1.69, -1.92], "O283": [-0.89, -2.58, -1.31], "O249": [-2.5, 1.91, -1.44], "O248": [1.72, 0.65, -2.95], "Si206": [2.53, -0.7, -2.72], "O281": [-2.52, -0.28, -2.88], "O271": [3.67, -0.32, -1.67], "C43": [2.19, -0.45, 3.65], "Si191": [1.36, 1.91, -3.85], "Si198": [-1.9, -3.52, -2.21]}, "end, those over 0.1 Å from the start": {"H284": [0.22, 0.57, -2.07], "O242": [-0.47, 0.15, -1.47], "C10": [0.51, -1.03, 1.04], "Si192": [0.2, -1.36, -0.81], "Si219": [-2.17, 0.43, -1.54], "Si28": [2.26, -0.46, 1.77], "O230": [1.46, -1.58, -1.79], "O283": [-0.9, -2.46, -1.25], "O249": [-2.54, 1.97, -1.45], "O248": [1.58, 0.7, -2.87], "Si206": [2.48, -0.65, -2.66], "O281": [-2.65, -0.17, -2.93], "O271": [3.66, -0.23, -1.68], "O245": [0.15, 2.73, -3.13], "Si198": [-1.88, -3.43, -2.15]}}, "other_routes_in_r²SCAN": ["Its top lies 0.04 eV over the given one's, and in it Si192–H284 doesn't change as named."], "run_times": ["r²SCAN relaxation in our DFT code (283 atoms): 42 s on 16 vCPUs (AMD EPYC).", "r²SCAN single point with a search for lower states in our DFT code (283 atoms): 96 s on 16 vCPUs (AMD EPYC).", "sketches of the reaction's routes from a model of springs: 5 s on 2 vCPUs (AMD EPYC).", "searches for saddles and their ends with a learned potential, and not DFT (283 atoms): 35 s on one shared H100.", "r²SCAN single point in our DFT code, 8 runs (283 atoms): 30 to 76 s each on 16 vCPUs (AMD EPYC, Intel Xeon, Intel Xeon 6975P-C).", "r²SCAN relaxation of a reaction's end in our DFT code, 14 runs (283 atoms): 43 to 356 s each on 16 vCPUs (AMD EPYC, Intel Xeon, Intel Xeon 6975P-C).", "search of the reaction's routes with the learned potential PET-MAD (283 atoms): 1,611 s on 16 vCPUs (AMD EPYC).", "r²SCAN elastic band in our DFT code, 2 runs (283 atoms): 1,086 to 2,931 s each on 16 vCPUs (Intel Xeon).", "r²SCAN single point with a search for lower states in our DFT code, 3 runs (283 atoms): 11 s each on one H100.", "HSE06 relaxation in our DFT code (283 atoms): 272 s on 16 vCPUs (AMD EPYC).", "HSE06 single point with a search for lower states in our DFT code, 4 runs (283 atoms): 30 to 34 s each on one H100.", "HSE06 relaxation of a reaction's end in our DFT code, 2 runs (283 atoms): 14 to 15 s each on one H100.", "HSE06 elastic band in our DFT code (283 atoms): 85 s on one H100.", "HISS single point with a search for lower states in our DFT code, 3 runs (283 atoms): 46 to 47 s each on one H100.", "HISS single point with a search for lower states in our DFT code (283 atoms): 56 s on one H200.", "r²SCAN displacements of hydrogen in our DFT code, 3 runs (283 atoms): 196 to 294 s each on 16 vCPUs (Intel Xeon 6975P-C, Intel Xeon Platinum 8488C)."]}